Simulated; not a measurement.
{"formula": "CsH2PO4", "space_group": "P2_1/m", "property": "a first look at the mean thermal expansion and, from orthorhombic up, each axis's", "method": {"name": "quasi-harmonic phonons in a learned potential, starting from the crystal as relaxed in r²SCAN", "program": "the learned potential PET-OMAD", "settings": {"potential": "PET-OMAD"}, "in_general": "The potential, not DFT, relaxes the crystal, whose phonons are calculated with it pulled and pushed. Grüneisen's relation gives the expansion, at the volume of 0 K. A potential's phonons can change erratically with strain. Which axis expands most is often wrong. The potential gives the forces and stresses. Our own scripts relax the crystal and take its compliance and force constants by finite differences, phonopy interpolates those, and the scripts sum over the modes.", "caveats": ["In the real crystal, the H of each of the shortest hydrogen bonds lies in one of two places at random. Here it lies midway between them."]}, "caution": "Some of these results are doubtful; see the notes after them.", "values": {"mean_linear_thermal_expansion_at_300_K_by_a_learned_potential_in_10⁻⁶/K": null, "mean_linear_thermal_expansion_from_300_to_1000_K_by_a_learned_potential_in_10⁻⁶/K": null, "mean_Grüneisen_parameter_at_300_K_by_a_learned_potential": null, "thermal_pressure_coefficient_at_300_K_by_a_learned_potential_in_MPa/K": null, "Reuss_bulk_modulus_at_300_K_by_a_learned_potential_in_GPa": null, "heat_capacity_at_constant_pressure_at_300_K_by_a_learned_potential_in_J/(K·mol_of_atoms)": null, "thermal_expansion_along_a_at_300_K_by_a_learned_potential_in_10⁻⁶/K": null, "thermal_expansion_along_b_at_300_K_by_a_learned_potential_in_10⁻⁶/K": null, "thermal_expansion_along_c_at_300_K_by_a_learned_potential_in_10⁻⁶/K": null}, "structure": {"cell": {"a": 4.916, "b": 6.296, "c": 7.907, "beta": 108.39}, "sites": [["Cs", "2e", 0.4717, 0.25, 0.7341], ["H", "2a", 0, 0, 0], ["H", "2e", 0.676, 0.25, 0.3502], ["P", "2e", 0.028, 0.25, 0.2325], ["O", "2e", 0.3477, 0.25, 0.3191], ["O", "2e", 0.8908, 0.25, 0.3885], ["O", "4f", 0.0851, 0.5486, 0.8792]], "relaxed_in": "r²SCAN", "starting_structure": "a calculated one from the Materials Project"}, "notes_on_the_results": {"notes": ["Thermal expansion, quasi-harmonic to first order, in the learned potential PET-OMAD, which learned PBEsol: not settled, since on a structure that the potential relaxed and DFT didn't, the crystal's phonons, averaged over its pulls and pushes, have an imaginary mode of 368i cm⁻¹ at q = (0.11, 0.05, −0.26), which has 51% of its kinetic energy on H. It may be unstable, or turn so under a slight strain, but a potential can also invent such a mode. Here q is in the reciprocal axes of the conventional cell."]}, "run_times": {"this_calculation": ["The learned potential PET-OMAD, relaxation (16 atoms): 14 s on 4 vCPUs (Intel Xeon).", "The learned potential PET-OMAD, relaxation, and quasi-harmonic phonons in supercells (16-atom unit cell): 1.8 min on 4 vCPUs (Intel Xeon).", "Together these used 7.9 vCPU-minutes."]}}